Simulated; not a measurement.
{"formula": "PbCd2HfO6", "space_group": "R3", "property": "refractive index and optical absorption", "method": {"name": "r²SCAN by independent particles, moved to HSE06's gap, without excitons, local fields, phonons or spin–orbit coupling", "program": "dft", "known_error": "In our tests on 54 crystals with direct gaps over 1.2 eV, it missed the refractive index measured below the gap by 3% on average, while Abbe numbers were about a quarter too high, and absorption near the edge was often only half the measured."}, "notes": ["If p, d or f levels of Pb form a band edge, spin–orbit coupling mixes them, which can brighten a weak or forbidden transition, though not one that parity forbids.", "The onsets share the error of HSE06's gap. In our tests on 31 oxides and halides of Zn, Cd, Ga, In, Ge, Sn or Sb, HSE06's gap was nearly always narrower than the measured one, by 0.55 eV on average.", "The remaining notes are on the crystal's structure and ground state.", "The gap of an oxide of Zn, Cd, In or tetravalent Sn in r²SCAN is often half the real one."], "values": {"refractive_index_at_long_wavelengths": 2.15, "electronic_permittivity": 4.63, "refractive_index_at_589_nm": 2.24, "refractive_index_at_589_nm_by_polarisation": {"across c": 2.26, "along c": 2.2}, "birefringence_at_long_wavelengths": 0.053, "birefringence_at_589_nm": 0.057, "abbe_number": 17, "onset_of_direct_absorption_at_1_per_μm_eV": 3.26, "onset_above_band_gap_eV": 0.48, "onset_of_direct_absorption_at_10_per_μm_eV": 3.82, "direct_absorption_at_589_nm_per_μm": 0, "efficiency_of_an_ideal_solar_cell_0.5_μm_thick_by_direct_absorption_percent": 3.1}, "structure": {"cell": {"a": 5.615, "c": 14.531}, "sites": [["Pb", "3a", 0, 0, 0], ["Cd", "3a", 0, 0, 0.2247], ["Cd", "3a", 0, 0, 0.7229], ["Hf", "3a", 0, 0, 0.4998], ["O", "9b", 0.0084, 0.6211, 0.7641], ["O", "9b", 0.0262, 0.395, 0.2616]], "relaxed_in": "r²SCAN", "starting_structure": "a calculated one from the Alexandria database"}, "ground_state": {"method": "r²SCAN", "program": "dft", "energy_above_hull_meV_per_atom": 39, "magnetic_order": "none"}, "notes_on_the_results": {"notes": ["Every transition is moved up by 0.97 eV, which makes the least direct gap 2.78 eV, as in HSE06. That is also its band gap.", "The transition across r²SCAN's least direct gap, at Γ, is weak: its Kane energy 2|p|²/m is 0.11 eV, as a mean over polarisations (0.17 across c and 0.00 along c). That is summed over the 2 transitions within about 0.03 eV of the lowest. The first transition at that point whose mean Kane energy is 1 eV or more lies 0.54 eV higher.", "Direct absorption that is under 1 per μm, but can still matter in a thick piece, begins at the least direct gap of 2.78 eV.", "The polarisations' onsets lie close together: their spread, from where one reaches 1 per μm to where all do, is 0.07 eV.", "Up to 10 eV, the mean ε₂, smoothed by 0.1 eV, has peaks of 4.3 at 4.6 eV and 5.5 at 7.8 eV.", "Sunlight (AM1.5G) offers 3.3 mA/cm² above the band gap of 2.78 eV, of which a film 500 nm thick on a mirror, with no reflection at its front, absorbs 1.4. With only the radiative loss of a perfect absorber with that gap, a film's efficiency would be 3.1%."]}, "run_times": {"this_property": ["HSE06 single point (10 atoms, 4×4×4 k-mesh): 18 s on 16 vCPUs (Intel Xeon).", "r²SCAN single point with independent-particle optics (10 atoms, 5×5×5 k-mesh, 93 bands, k·p interpolation between the k-points): 27 s on 4 vCPUs (Intel Xeon).", "r²SCAN single point with independent-particle optics (10 atoms, 5×5×5 k-mesh, 1 k-point for the optics, 20 empty bands): 14 s on 4 vCPUs (Intel Xeon).", "Together these used 7.5 vCPU-minutes."]}}